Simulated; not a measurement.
{"formula": "RbLiPaCl6", "space_group": "P-31c", "property": "band gap", "method": {"name": "HSE06, without phonons or spin–orbit coupling", "program": "dft", "known_error": "We have no test on such magnets, and in our tests on four magnetic dioxides of actinides HSE06 missed the measured gap by 0.3 eV on average."}, "notes": ["HSE06's band edges were sought on its k-mesh, at points where the ground state's bands lie at or near their edges, and where its own levels pointed to a narrower gap. So a place that symmetry doesn't fix is usually taken from those bands, and is only rough.", "Spin–orbit coupling, which is left out, splits a partly filled f shell, and may change this gap markedly.", "Coordinates of k are in the reciprocal axes of the conventional cell.", "The remaining notes are on the crystal's structure and ground state.", "Few compounds of Pa have been made, so a missing competing phase is likelier than usual.", "A partly filled 5f shell has several states in r²SCAN, and a calculation can end in one that is up to 0.1 eV per atom above the lowest, with another gap and another ranking of the magnetic orders.", "r²SCAN puts the filled 5f levels of protactinium too high and the empty ones too low, so the real gap may be much wider than r²SCAN's, as it was by 1.5 to 2 eV in our tests of three dioxides.", "r²SCAN+rVV10 can choose the wrong magnetic order, or give one to a crystal that really has none."], "caution": "The crystal's structure or ground state is in some doubt; see the notes after the results.", "structure": {"cell": {"a": 6.743, "c": 14.325}, "sites": [["Rb", "2b", 0, 0, 0], ["Li", "2c", "1/3", "2/3", 0.25], ["Pa", "2d", "2/3", "1/3", 0.25], ["Cl", "12i", 0.0082, 0.3714, 0.1451]], "relaxed_in": "r²SCAN+rVV10", "starting_structure": "a calculated one from the Alexandria database"}, "values": {"band_gap_eV": 3.46, "gap_type": "direct", "valence_top_at": "near k = (0.5, −0.22, 0.11)", "conduction_bottom_at": "near k = (0.5, −0.22, 0.11)", "least_direct_gap_eV": 3.46, "band_gap_with_spin_orbit_eV": null}, "ground_state": {"method": "r²SCAN+rVV10", "program": "dft", "energy_above_hull_meV_per_atom": 22, "band_gap_eV": 1.35, "band_gap_with_spin_orbit_eV": 1.07, "magnetic_order": "ferromagnetic", "kind_of_order_is_decided_in_this_method": false}, "notes_on_the_results": {"notes": ["Both edges belong to the majority spin.", "The valence bands are as high at M, to within 0.01 eV.", "HSE06 with spin–orbit coupling isn't set up here for magnets. The change that the coupling makes in r²SCAN+rVV10 would leave a gap of 3.18 eV, but what it does to this partly filled shell there needn't hold in HSE06.", "The remaining notes are on the crystal's structure and ground state.", "The ground state's moments on protactinium are the spins alone, without the orbital moments that spin–orbit coupling brings. The real moments on protactinium, and their order, may be quite different, or they may vanish.", "The magnetic order is undecided, since the lowest states are too close to rank with confidence."]}, "run_times": {"this_property": ["HSE06 single point with band energies (18 atoms, 18 k-points, bands at 3 k-points, spin-polarised): 3.5 min on 16 vCPUs (Intel Xeon).", "HSE06 single point with band energies (18 atoms, 18 k-points, bands at 3 k-points, spin-polarised): 2.4 min on 32 vCPUs (Intel Xeon).", "PBEsol+U single point, 2 runs (18 atoms, 9 k-points, spin-polarised): 14 to 18 s each on 4 vCPUs (Intel Xeon).", "PBEsol+U search for the lowest filling of the orbitals (18 atoms, 9 k-points, spin-polarised, light settings): 39 s on 4 vCPUs (Intel Xeon).", "Together these used 2.3 vCPU-hours."]}}